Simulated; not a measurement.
{"formula": "CaAlNbO5", "space_group": "C2/c", "property": "refractive index and optical absorption", "method": {"name": "r²SCAN by independent particles, moved to HSE06's gap, without excitons, local fields, phonons or spin–orbit coupling", "program": "dft", "known_error": "In our tests on 54 crystals with direct gaps over 1.2 eV, it missed the refractive index measured below the gap by 3% on average, while Abbe numbers were about a quarter too high, and absorption near the edge was often only half the measured."}, "notes": ["The onsets share the error of HSE06's gap. In our tests on 35 oxides of early transition metals to which it gave over 4 eV, HSE06's gap was always wider than the measured one, mostly an edge of absorption, by 1.0 eV on average.", "The remaining notes are on the crystal's structure and ground state.", "In a wide-gap oxide of Ti, V, Nb, Ta, Mo or W, the gap in r²SCAN is typically 0 to 15% below the measured edge of absorption, by our tests."], "structure": {"cell": {"a": 6.711, "b": 8.946, "c": 7.366, "beta": 114.4}, "sites": [["Ca", "4e", 0, 0.3324, 0.25], ["Al", "4e", 0, 0.6838, 0.25], ["Nb", "4a", 0, 0, 0], ["O", "4e", 0, 0.0742, 0.25], ["O", "8f", 0.1047, 0.2041, 0.6131], ["O", "8f", 0.1912, 0.4417, 0.9133]], "relaxed_in": "r²SCAN", "starting_structure": "a calculated one from the Alexandria database"}, "values": {"refractive_index_at_long_wavelengths": 1.95, "electronic_permittivity": 3.8, "refractive_index_at_589_nm": 1.99, "refractive_index_at_589_nm_by_polarisation": {"along b": 1.97, "perpendicular to the bc plane": 2.0, "along c": 2.02}, "birefringence_at_long_wavelengths": 0.037, "birefringence_at_589_nm": 0.049, "abbe_number": 29, "onset_of_direct_absorption_at_1_per_μm_eV": 5.03, "onset_above_band_gap_eV": 0.24, "onset_of_direct_absorption_at_10_per_μm_eV": 5.34, "direct_absorption_at_589_nm_per_μm": 0, "efficiency_of_an_ideal_solar_cell_0.5_μm_thick_by_direct_absorption_percent": 0.0}, "ground_state": {"method": "r²SCAN", "program": "dft", "energy_above_hull_meV_per_atom": 23, "magnetic_order": "none"}, "notes_on_the_results": {"notes": ["Every transition is moved up by 1.04 eV, which makes the least direct gap 4.86 eV, as in HSE06. The band gap in HSE06 is 4.79 eV, and without phonons nothing is absorbed between the two.", "The transition across r²SCAN's least direct gap, at Γ, is forbidden or nearly so: its Kane energy 2|p|²/m is under 0.01 eV. The first transition at that point whose mean Kane energy is 1 eV or more lies 0.44 eV higher.", "The polarisations' onsets lie close together: their spread, from where one reaches 1 per μm to where all do, is 0.06 eV.", "Up to 12 eV, the mean ε₂, smoothed, has peaks of 7.1 at 6.0 eV and 4.5 at 10.1 eV."]}, "run_times": {"this_property": ["HSE06 single point with band energies (16 atoms, 30 k-points, bands at 5 k-points): 15 s on 16 vCPUs (AMD EPYC).", "r²SCAN single point with independent-particle optics, 2 runs (16 atoms, 100 k-points): 21 s (1 k-point for the optics, 47 empty bands) and 4.2 min (66 empty bands) on 4 vCPUs (AMD EPYC).", "Together these used 22 vCPU-minutes."]}}